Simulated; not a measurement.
{"defect": "a dangling bond on N, backed by two Si and one Al", "passivant": "O in place of the N", "place": "1.1 Å into the amorphous Si₃N₄ from interface 1, the metal face, (0001), of Al₀.₂₅Ga₀.₇₅N under Si₃N₄", "stack": "Si₃N₄ on the polar faces of Al₀.₂₅Ga₀.₇₅N", "series": ["one dangling bond's passivants (at H154, a dangling bond on N, backed by two Si and one Al) in a stack of Si₃N₄ on the polar faces of Al₀.₂₅Ga₀.₇₅N, by the passivant", "O in place of the N on the dangling bonds in a stack of Si₃N₄ on the polar faces of Al₀.₂₅Ga₀.₇₅N", "O in place of the X (X is the site's own atom), at the dangling bond that H154 leaves in a stack of Si₃N₄ on the polar faces of Al₀.₂₅Ga₀.₇₅N, and in stacks of the same bonding, by the channel's share of Al"], "model": "The clean cell has 292 atoms and is 11.5 × 11.5 Å in the plane. It repeats 12 Å of Al₀.₂₅Ga₀.₇₅N and 11 Å of amorphous Si₃N₄, with no vacuum. In the plane the Al₀.₂₅Ga₀.₇₅N has r²SCAN's lattice constant of GaN (a = 3.184 Å). About a quarter of each plane's cations are Al, at random, but its band edges are an ordered alloy's. The film is one small network of about 3.0 g/cm³, which stands in for the glass. 10% of its atoms are H, which its band edges and permittivity leave out. Interface 1 has ten Ga–N and three Al–N bonds to the film. Interface 2 has seven N–Si bonds to the film, with three threefold N atoms left unbonded to it. Both faces' bonding was chosen by counting electrons, to fill every bond and to offset the crystal's polarisation. In r²SCAN the highest filled level, which lies mostly on N in the film, is 0.5 eV over the channel's valence edge. The cell has one twofold N atom, five fourfold N atoms and one fivefold Si atom. The cell has the bonds of a model of Si₃N₄ on the polar faces of GaN. That is one of 48 networks that were annealed by switching bonds under a model of springs, with 21 H atoms on chosen sorts of site. The learned potential PET-MAD relaxed the lowest, and r²SCAN chose among eight for a low energy, a clean gap, a small field in the channel and a usual density. The cell was aged until 47 anneals and pushes with PET-MAD proposed nothing that r²SCAN put 0.01 eV lower. r²SCAN then relaxed its atoms and its period. A real interface has many local structures, and this is only one.", "method": "Plane-wave PAW DFT in our DFT code, with waves that fade out about a cutoff of 510 eV and end at 561, the one k-point (¼, ¼, ¼) and 0.01 eV of Gaussian smearing. The meta-GGA r²SCAN and the screened hybrid HSE06 each relaxed all the atoms, at a fixed lattice. The learned potential PET-MAD, which knows no charge, relaxed 12 starts of the bare defect and 17 with the passivant, and proposed their forms. Rough neutral single points, and then the relaxed states' orbitals, suggested which charges could be stable with the Fermi level between about 0.0 and 5.1 eV on HSE06's scale below. No charge past ±4 was tried, nor past ±2 in a cell that differs from the clean one only by an O atom or an added H. r²SCAN relaxed the likeliest forms, and any that were built by rule, with the charge +1, 0 or −1 when bare and +1 or 0 with the passivant. HSE06 relaxed the lowest of them, and further starts. Each charge's lowest state was then solved again with a free spin and a search for lower electronic states. A charge counts only if it stays at the defect, and its periodic images are removed by this study's own solution of Komsa and Pasquarello's model for layered dielectrics. The single points are only of the charges that HSE06 holds. So small a cell can't show a shallow level. A layer's band edges are calculated apart, in the same functional on a k-mesh, and lined up by the potential at its inner atoms. They are the bulk material's, and lack a thin layer's confinement, though a monolayer's are those of the lone sheet. A crystal's have r²SCAN's shift from spin–orbit coupling, which nothing else has, and a glass's lie in the tails of its bands. No energy has vibrations or temperature.", "known_errors": "Against 10 measured activation energies of H₂'s reaction with dangling bonds and of the H's loss, with zero-point terms, HSE06 was 0.35 eV off on average (16% of their size). That missed our marks, but beat predicting no change between like cases. The others' mean misses were: HISS 0.36 eV (17%), r²SCAN 0.39 eV (18%). At the Si and Ge of a channel, its barriers counted from H₂ in the gas were on average 0.33 eV too low (21%), and its energies to free an H atom 0.48 eV too high (18%). Some of the measured barriers count from H₂ dissolved in the oxide, which could move that first error by 0.1 eV (6%) either way. Those are all in Si, SiGe, SiC or SiO₂, and no other material's, passivant's or step's energy was checked. r²SCAN's anharmonic X–H stretches were on average 2.6% from 12 measured ones, some of them on free surfaces. That failed our check, as it did no better between like cases than predicting no change. Against 10 measured levels of dangling bonds at Si and SiC under SiO₂, HSE06 was 0.58 eV off on average (28% of the gap). That failed our check, as it did no better between like cases than predicting no change. On Si its +1/0 levels were on average 0.31 eV too low (28%), and its 0/−1 levels 0.13 eV too high (12%). On SiC those of a C adatom over a second-layer C, which may not be the measured centre, were 2.01 eV too high (62%). On the hollow site, which was tried afterwards, its +1/0 level was 0.43 eV too low (13%), and its 0/−1 level 0.92 eV too high (28%). Against 46 measured levels of main-group defects in bulk crystals, placed in the middle of such stacks' channels, HSE06 gave a value for 43, and was 0.13 eV off on average (7% of the gap). That missed our marks, but beat predicting no change between like cases. Against 24 measured levels of transition metals placed likewise, HSE06 was 0.18 eV off on average (13% of the gap). That passed our check. Against 9 measured levels in insulators, which are less surely assigned, HSE06 gave a value for 7, and was 0.54 eV off on average (8% of the insulator's calculated gap), mostly too low. That missed our marks, but beat predicting no change between like cases. Against 36 measured valence offsets at insulators, HSE06 was 0.73 eV off on average (36% of their size), mostly too low. That missed our marks, but beat predicting no change between like cases. HSE06's isotropic hyperfine couplings were a median of 22% from 9 measured ones. That missed our marks, but beat predicting no change between like cases. This stack's HSE06 barrier for holes from Al₀.₂₅Ga₀.₇₅N into amorphous Si₃N₄, at its (0001) face, is 0.83 eV (19% of the latter layer's calculated gap) under one laboratory's measurement. This stack's HSE06 barrier for electrons from Al₀.₂₅Ga₀.₇₅N into amorphous Si₃N₄, at its (0001) face, is 0.70 eV (94%) over one laboratory's measurement. At the nitride's K centre (a dangling bond on Si with three N behind it), HSE06 had the neutral's spin on that Si, as measured, at 6 of 6 sites, and the measured negative U at 2 of 6 sites (with no value at 1). The mean of its two levels was 1.22 eV too low (27% of the gap). This is no independent check. A 4×4 k-mesh moved r²SCAN's formation energies of seven defects by up to 0.03 eV (about 1%) in a stack on Si that is 12 Å wide, and a Si vacancy's by 0.18 eV (about 5%) in one of 11 Å. The search for forms had one round unless the method says two, and it can miss a lower one, above all in a glass. After one round, a harder search put some charge over 0.1 eV lower in r²SCAN in 18 of 70 random defects, by 0.55 eV on average (19% of those formation energies) and up to 1.3. After two, a third round did so in 8 of 50 others, by 0.47 eV on average (23% of those formation energies) and up to 1.0. A state with fewer than two unpaired electrons had our DFT code's light search for lower electronic states, and its standard one lowered none of 180 such states. In 139 defects, VASP's r²SCAN levels on the same structures differed by 0.02 eV on average (0.8% of the first layer's HSE06 gap). In 73 cases drawn at random, a wider search from another seed found a passivated form over 0.1 eV lower in r²SCAN for 21, by up to 3.44 eV (74% of its binding energy). In 69 cases, VASP's r²SCAN binding energy on the same structures differed by 0.03 eV on average (0.5%).", "notes": ["In HSE06 the valence band of amorphous Si₃N₄ reaches into the gap of Al₀.₂₅Ga₀.₇₅N, to 0.69 eV, so a level or a Fermi level under that lies in that band.", "Bare: A level within about 1 eV of an edge of amorphous Si₃N₄ may be that of a carrier which the glass traps by itself, beside the defect.", "With the passivant: None of the other charges that were tried gave HSE06 a deep level in that range. This cell can't show a shallow level."], "conventions": "Edges, levels and orbitals count from each functional's own valence edge of Al₀.₂₅Ga₀.₇₅N, where that layer comes nearest to the bare defect. A built-in field makes that edge vary with depth, which moves any energy that changes the charge. A binding energy is what it takes to remove the passivant, and a reaction energy is negative where passivation gives energy off. An energy at an edge or at mid-gap has the Fermi level there in Al₀.₂₅Ga₀.₇₅N, and each defect in its lowest held charge. Atoms keep their numbers in the clean stack, added ones follow those, and z runs across the layers. Each near atom is at its periodic image nearest the defect, so a bond may cross the cell's edge. An IAO charge is an atom's charge in our DFT code's intrinsic atomic orbitals.", "band_edges_eV": {"HSE06": {"Al₀.₂₅Ga₀.₇₅N": {"valence": 0.0, "conduction": 3.72}, "amorphous Si₃N₄": {"valence": 0.69, "conduction": 5.13}}, "HISS": {"Al₀.₂₅Ga₀.₇₅N": {"valence": 0.0, "conduction": 4.6}, "amorphous Si₃N₄": {"valence": 0.62, "conduction": 5.89}}, "TASK": {"Al₀.₂₅Ga₀.₇₅N": {"valence": 0.0, "conduction": 3.68}, "amorphous Si₃N₄": {"valence": 0.77, "conduction": 5.28}}, "r²SCAN": {"Al₀.₂₅Ga₀.₇₅N": {"valence": 0.0, "conduction": 2.9}, "amorphous Si₃N₄": {"valence": 0.75, "conduction": 4.3}}, "G₀W₀ from HSE06, in the bulk crystal, on HSE06's scale, with no like correction to the defect's levels": {"known_error": "G₀W₀'s edges aren't shown to be better than the hybrids'. It has no vertex terms or vibrations, its gap of Si is 1.41 eV, or 26% over the 1.12 measured at room temperature, and a start from r²SCAN made seven crystals' gaps 6 to 15% narrower.", "Al₀.₂₅Ga₀.₇₅N": {"valence": -0.83, "conduction": 3.66}}}, "reaction_energy_at_mid-gap_eV": {"exchanging atoms with O₂ molecules and N₂ molecules": {"HSE06": -3.44, "HISS": -3.56, "r²SCAN": -3.29}}, "effect on the gap of Al₀.₂₅Ga₀.₇₅N": {"bare, it has a deep level in the gap; with the passivant, it is neutral across the gap": ["HSE06", "HISS", "r²SCAN"]}, "lowest_held_charges_as_the_Fermi_level_rises_through_that_gap": {"passivated": {"HSE06": ["0"], "HISS": ["0"], "r²SCAN": ["0"]}}, "charge_transition_levels_eV": {"passivated": "No deep level was found."}, "agreement_of_the_functionals": {"all_give_the_reaction_with_the_elements_one_sign": true, "all_give_one_effect_on_the_gap": true}, "bare_at_mid-gap_in_HSE06": [{"charge": "−1", "net_spin_moment_mu_B": 0, "atoms": [{"atom": "N153", "bonds_angstrom": {"Si218": 1.739, "Si200": 1.751, "Al144": 1.9}, "bond_angles_degrees": [115.1, 120.0, 121.9], "iao_charge": -1.1, "iao_charge_in_the_clean_stack": -0.93}], "largest_move_of_a_host_atom_angstrom": {"within 5 Å": 0.19, "beyond": 0.04}, "included_correction_for_periodic_images_eV": 0.12}], "passivated_in_HSE06": [{"charge": "0", "net_spin_moment_mu_B": 0, "atoms": [{"atom": "O293", "bonds_angstrom": {"Si218": 1.783, "Si200": 1.807, "Al144": 2.011}, "bond_angles_degrees": [114.7, 119.4, 123.1]}], "new_bonds_angstrom": {"Al144–O293": 2.01, "Si200–O293": 1.81, "Si218–O293": 1.78}, "largest_move_of_a_host_atom_angstrom": {"within 5 Å": 0.06, "beyond": 0.04}, "included_correction_for_periodic_images_eV": 0.0, "near_atoms_angstrom": {"O293": [0.0, 0.0, 0.0], "Si218": [-1.59, -0.16, 0.8], "Si200": [1.47, 0.53], "Al144": [-0.07, 0.78, -1.85], "N290": [1.05, -2.43, -0.05], "N240": [-2.36, 1.34, 0.3], "N269": [-1.17, -0.45, 2.48], "N131": [1.21, -0.4, -2.56], "N284": [1.68, -0.83, 2.23], "N276": [-2.61, -1.34, 0.05], "N238": [2.95, -0.23, -0.06], "N126": [-1.8, 0.31, -2.41], "Ga143": [0.79, -2.23, -1.94], "Al141": [-2.32, -1.43, -1.82], "Si213": [0.38, -0.56, 3.24], "N272": [1.68, 3.01, -0.08], "Ga147": [2.99, 0.1, -1.94]}}], "charges_tried_and_not_held_with_the_passivant": {"HSE06": {"+1": "the charge or a change of bonds went elsewhere in the stack"}, "r²SCAN": {"+1": "a hole lay in the stack's own filled states, wholly or in part"}}, "run_times": ["r²SCAN relaxation in our DFT code, 10 runs (291 to 292 atoms): 58 to 601 s each on 16 vCPUs (AMD EPYC, AMD EPYC 9755, Intel Xeon 6975P-C).", "search of the defect's forms with the learned potential PET-MAD, 2 runs (291 atoms): 308 to 363 s each on 16 vCPUs (AMD EPYC).", "r²SCAN single point with a search for lower states in our DFT code, 4 runs (291 to 292 atoms): 120 to 279 s each on 16 vCPUs (AMD EPYC, Intel Xeon).", "r²SCAN rough single points on the proposed forms in our DFT code, 3 runs (291 atoms): 70 to 169 s each on 16 vCPUs (AMD EPYC, Intel Xeon).", "HSE06 relaxation in our DFT code, 2 runs (291 to 292 atoms): 341 to 342 s each on 16 vCPUs (AMD EPYC).", "HSE06 single point with a search for lower states in our DFT code, 4 runs (291 to 292 atoms): 36 to 133 s each on one H200.", "HSE06 relaxation in our DFT code, 2 runs (291 atoms): 21 to 31 s each on one H200.", "HSE06 relaxation in our DFT code (291 atoms): 35 s on one H100.", "HISS single point with a search for lower states in our DFT code (291 atoms): 59 s on one H100.", "HISS single point with a search for lower states in our DFT code, 2 runs (291 to 292 atoms): 59 to 62 s each on one H200.", "TASK single point with a search for lower states in our DFT code, 3 runs (291 to 292 atoms): 134 to 299 s each on 16 vCPUs (AMD EPYC).", "HSE06 relaxation in our DFT code (291 atoms): 1,843 s on 32 vCPUs (AMD EPYC).", "HSE06 single point with a search for lower states in our DFT code (291 atoms): 657 s on 32 vCPUs (AMD EPYC).", "HISS single point with a search for lower states in our DFT code (291 atoms): 1,213 s on 32 vCPUs (Intel Xeon)."]}